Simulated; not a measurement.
{"formula": "HfGeS", "space_group": "P4/nmm", "property": "Bader charges", "method": {"name": "r²SCAN, with Bader's analysis of the density", "program": "our DFT code", "known_error": "In our tests on over 100 crystals, our DFT code's and VASP's mean charges of an element differed by 0.01 e in the median, and by about 0.3 e at most, in perchlorates, where our DFT code's match a calculation with all the electrons."}, "notes": ["A Bader charge is not an oxidation state: in a salt it's usually smaller, and in an alloy it also counts how the atoms share the space.", "Our own script averages the atoms' charges, and gives any maximum of the density on a bond between two like atoms of a non-metal or metalloid to those atoms.", "Electrons between the atoms, as in an electride, count as an atom's unless the density has a maximum there.", "The values leave out spin–orbit coupling."], "structure": {"origin_choice": 2, "cell": {"a": 3.621, "c": 7.95}, "sites": [["Hf", "2c", 0.25, 0.25, 0.2736], ["Ge", "2a", 0.75, 0.25, 0], ["S", "2c", 0.25, 0.25, 0.6201]], "relaxed_in": "r²SCAN", "starting_structure": "a measured one from the Crystallography Open Database"}, "values": {"mean_charges_e": {"Hf": 1.88, "Ge": -0.64, "S": -1.25}, "mean_basin_volumes_Å3": {"Hf": 13.0, "Ge": 18.1, "S": 21.0}}, "ground_state": {"method": "r²SCAN", "program": "our DFT code", "energy_above_hull_meV_per_atom": 0, "magnetic_order": "none"}, "run_times": {"this_property": ["Our DFT code, r²SCAN single point with Bader charges (6 atoms, 800 k-points): 20 s on 4 vCPUs (Intel Xeon)."]}}